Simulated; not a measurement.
{"material": "amorphous Sb₃₆Te₃₉Se₂₅", "family": "selector and phase-change alloys", "design": {"base": "Sb", "second": "Te", "second_percent": 39, "third": "Se", "third_percent": 25, "fourth": null, "fourth_percent": 0}, "nominal_atomic_percent": {"Sb": 36.0, "Se": 25.0, "Te": 39.0}, "method": "One cell of this glass, which learned potentials quenched from the melt and DFT then relaxed. One cell's values scatter about the glass's. The melts were cooled under a load, which was chosen to bring six trial glasses near their measured densities. So fast a quench leaves more disorder than a real glass has, and the composition may really crystallise or unmix. The cells were relaxed in r²SCAN+rVV10 at one k-point, without spin, first by VASP and then more tightly by our DFT code, which moved this cell's atoms by up to 1.04 Å. The density, the neighbours, the spectrum and HSE06's levels are our DFT code's, of the cells as it left them. The moduli, the formation energy and any dielectric constant are VASP's, of the cells as VASP had left them. A cell counts as relaxed if no force is over 0.15 eV/Å. A learned potential proposes how the ions follow a strain or a field, and directions in which it slides are pinned. That can leave one cell's modulus a fifth too high. The moduli are Voigt's averages, an upper bound. Neighbours are counted within 0.4 Å of the sum of their covalent radii but not across four-membered rings, and their means are over the atoms. The mean bond length averages each kind of bond's median. The formation energy is from the elements' crystals and molecules, whose runs had their own cutoff and k-meshes, with no correction. The electrons' responses are plain r²SCAN's. The spectrum is our DFT code's, of independent electrons on a 2×2×2 mesh, with the empty bands raised by HSE06's shift. Tauc's line is fitted where α is 100,000 to 400,000 per cm. The index is at 1550 nm, from that spectrum alone. The index leaves out the defects' absorption, below the Tauc gap or under 0.25 eV in r²SCAN. From that cut up to the foot of the range of Tauc's fit, or to 0.2 eV above the cut if that is higher, ε₂ is capped by a curve of Tauc's form, (1 − cut/E)², which is scaled to meet the spectrum there, so that ε₂ falls to zero with no step. That shape is a choice. The cut, and the share of ε₂ that the cap keeps, are the whole glass's. A nearly gapless cell's index can be a fifth from the others'. In plain r²SCAN this cell's gap is 0.68 eV at Γ, but 0.55 eV on the spectrum's mesh, so a gap at Γ overstates its band gap.", "check_against_measurements": {"summary": "Against measurements on chalcogenide films and glasses, this method's mean error, and its root-mean-square error in a change, were: density 3% low and 4% (32 cases, and 1 with no value); Young's modulus 14% low and 20% (32 cases); index 7% high and 11% (18 cases); dielectric constant κ 4% high and 24% (8 cases, and 2 with no value); Tauc gap 22% low and 29% (27 cases). Over amorphous materials of all sorts, they were 1% high and 2% for 50 bond lengths, and 1% high and 13% for 53 coordination numbers. Between like materials the Tauc gap did no better than predicting no change. There were too few cases to judge dielectric constant κ. No formation energy or thermal conductivity was compared. The check didn't have the cap on the spectrum, or our DFT code's relaxation, spectra and levels, so the errors with those are untested.", "properties": {"density": {"bar": "met", "least_change_taken_as_resolved": "10%"}, "Young's modulus": {"bar": "missed, with an error in a change of 20%, against a bar of 13% and 44% for predicting no change", "least_change_taken_as_resolved": "22%"}, "refractive index": {"bar": "missed, with an error in a change of 11%, against a bar of 3.5% and 22% for predicting no change", "least_change_taken_as_resolved": "13%"}, "mean bond length": {"bar": "missed, with an error in a change of 2.7% among films, against a bar of 2% and 22% for predicting no change", "least_change_taken_as_resolved": "4%"}, "mean coordination number": {"bar": "missed, with an error in a change of 13% (15% among films), against a bar of 10% and 69% for predicting no change", "least_change_taken_as_resolved": "17%"}}, "failed": {"Tauc gap, between like materials": "an error in a change of 29%, against a bar of 9% and 24% for predicting no change"}}, "atoms_in_the_cell": {"Sb": 36, "Se": 25, "Te": 39}, "density_g_per_cm3": 5.57, "youngs_modulus_gpa": null, "mean_coordination": 2.54, "mean_bond_length_angstrom": 2.774, "formation_energy_ev_per_atom": -0.071, "refractive_index": 4.09, "tauc_gap_ev": 0.874, "bulk_modulus_gpa": null, "shear_modulus_gpa": null, "hse06_gap_between_levels_at_gamma_ev": 0.926, "failures": ["It gave no response to a field. As VASP had left it, its gap in r²SCAN is under 0.25 eV on the spectrum's finer mesh, which is too narrow for a finite field, and its response is left out."], "structure_from_the_learned_potential": {"cubic_cell_side_angstrom": 14.77, "positions_angstrom": {"Sb": [[9.145, 5.871, 2.351], [0.675, 7.521, 13.011], [7.579, 8.84, 13.263], [4.857, 9.658, 7.264], [11.328, 13.53, 14.357], [13.742, 8.371, 6.163], [8.882, 11.48, 1.32], [11.099, 2.429, 7.438], [1.311, 12.002, 8.539], [13.972, 0.337, 6.88], [2.074, 11.075, 4.505], [0.507, 3.356, 0.267], [4.331, 5.485, 7.783], [7.061, 2.504, 3.314], [14.511, 4.739, 5.698], [7.132, 2.103, 9.725], [9.782, 10.766, 10.57], [3.805, 14.516, 10.319], [8.235, 4.591, 6.315], [6.092, 9.016, 2.191], [7.326, 7.822, 9.516], [11.409, 7.093, 11.253], [8.131, 10.828, 4.748], [2.71, 0.42, 0.067], [2.914, 10.715, 0.394], [6.667, 14.475, 13.018], [6.013, 13.276, 7.159], [11.922, 12.259, 4.205], [5.281, 13.365, 2.628], [10.411, 1.076, 11.594], [0.465, 12.491, 12.848], [7.59, 3.637, 13.76], [1.961, 2.283, 7.958], [13.889, 6.769, 1.736], [3.353, 4.638, 12.873], [11.18, 2.762, 0.608]], "Se": [[6.036, 4.307, 4.906], [6.373, 4.109, 1.355], [1.504, 5.626, 11.397], [11.927, 1.015, 9.451], [5.946, 11.143, 0.736], [4.245, 12.327, 8.885], [10.072, 5.076, 14.751], [5.759, 2.111, 12.334], [2.218, 2.264, 12.833], [5.266, 0.583, 0.764], [11.613, 11.493, 1.182], [4.872, 11.801, 5.187], [8.882, 1.477, 14.416], [8.668, 8.714, 1.137], [8.814, 12.18, 13.602], [2.685, 12.949, 2.173], [0.458, 6.956, 4.488], [8.566, 1.815, 7.264], [9.17, 3.257, 10.929], [2.108, 2.153, 1.914], [3.629, 3.57, 9.499], [10.619, 10.174, 5.074], [7.184, 10.307, 10.748], [7.708, 6.627, 11.798], [6.833, 5.077, 8.593]], "Te": [[8.748, 13.626, 4.93], [10.386, 8.517, 8.918], [1.469, 13.761, 5.971], [4.876, 1.221, 6.814], [4.267, 12.944, 12.594], [0.049, 10.509, 0.129], [2.207, 5.645, 0.532], [10.517, 9.274, 12.876], [1.91, 9.414, 6.924], [13.494, 4.105, 2.489], [5.463, 7.568, 5.427], [13.825, 8.494, 10.78], [13.786, 0.273, 0.505], [11.432, 7.64, 2.804], [12.038, 12.976, 7.047], [12.763, 1.06, 4.421], [0.432, 6.07, 8.108], [12.543, 12.653, 11.949], [7.755, 10.73, 7.541], [10.858, 5.145, 8.265], [1.727, 10.589, 11.158], [8.301, 7.465, 5.448], [5.45, 7.166, 0.087], [13.965, 10.238, 3.9], [9.898, 3.518, 3.75], [8.604, 14.471, 2.284], [12.48, 2.579, 12.824], [2.274, 3.59, 5.443], [4.31, 7.769, 9.583], [7.7, 14.112, 10.216], [4.465, 1.027, 4.074], [13.255, 11.006, 8.601], [14.305, 3.6, 8.959], [4.003, 8.729, 13.075], [11.482, 6.423, 5.612], [0.973, 14.52, 10.219], [14.502, 14.139, 3.024], [13.102, 6.166, 13.796], [2.945, 8.928, 2.589]]}}, "structure_relaxed_by_dft": {"cubic_cell_side_angstrom": 15.006, "positions_angstrom": {"Sb": [[9.256, 5.995, 2.411], [0.845, 7.504, 13.456], [7.75, 8.628, 13.154], [5.027, 9.922, 7.222], [10.874, 13.384, 14.929], [13.887, 8.308, 6.348], [8.571, 11.042, 1.632], [11.397, 2.488, 7.698], [1.528, 12.221, 8.309], [14.438, 0.394, 6.743], [2.011, 11.066, 4.391], [0.564, 3.366, 0.424], [4.444, 5.536, 7.897], [7.253, 2.678, 2.961], [14.666, 4.732, 5.784], [7.52, 2.081, 9.819], [9.943, 10.78, 10.899], [4.066, 14.688, 10.458], [8.397, 4.707, 6.161], [5.729, 8.221, 1.594], [7.61, 7.722, 9.427], [11.933, 7.309, 11.395], [8.517, 11.089, 5.026], [2.786, 0.396, 0.269], [2.844, 11.361, 0.343], [6.893, 14.85, 13.276], [6.263, 13.531, 7.344], [12.174, 12.326, 3.78], [5.343, 13.756, 2.927], [10.755, 1.097, 11.798], [14.799, 13.679, 13.558], [7.837, 3.756, 13.863], [1.933, 2.382, 8.382], [13.995, 6.922, 1.807], [3.584, 4.591, 13.382], [11.234, 3.014, 0.71]], "Se": [[6.26, 4.315, 4.749], [6.564, 4.44, 1.122], [1.86, 5.774, 11.822], [12.288, 1.045, 9.654], [5.949, 10.815, 1.842], [4.618, 12.511, 9.162], [10.244, 5.334, 0.05], [5.985, 2.198, 12.615], [2.314, 2.249, 13.301], [5.314, 0.602, 0.903], [11.715, 11.304, 1.209], [4.922, 12.153, 5.515], [9.062, 1.668, 14.845], [8.383, 8.235, 0.927], [8.684, 11.988, 14.164], [2.804, 13.28, 2.437], [0.398, 6.985, 4.645], [8.922, 1.74, 7.509], [9.471, 3.291, 11.087], [1.935, 1.999, 2.143], [3.744, 3.774, 9.7], [10.959, 10.441, 5.351], [7.329, 10.13, 10.881], [8.188, 6.502, 11.689], [6.965, 5.041, 8.426]], "Te": [[8.856, 13.941, 5.029], [10.874, 8.816, 9.139], [1.642, 13.858, 5.925], [4.991, 1.192, 7.039], [4.498, 13.362, 12.869], [0.025, 11.589, 0.445], [2.352, 5.658, 0.687], [10.946, 9.299, 13.129], [2.117, 9.478, 6.805], [13.817, 4.251, 2.648], [5.611, 7.876, 5.322], [14.545, 8.447, 10.945], [13.536, 0.617, 0.405], [11.538, 7.762, 2.936], [12.484, 13.364, 6.748], [13.184, 1.127, 4.338], [0.431, 6.162, 8.215], [12.316, 13.089, 12.37], [7.96, 10.873, 7.737], [10.987, 5.214, 8.479], [0.633, 11.264, 11.369], [8.394, 7.585, 5.536], [5.018, 7.871, 13.856], [14.182, 10.266, 3.989], [10.031, 3.354, 3.676], [8.64, 14.034, 2.266], [12.717, 2.677, 13.128], [2.104, 3.338, 5.713], [4.707, 7.799, 9.675], [7.995, 14.388, 10.573], [4.621, 1.158, 4.296], [13.712, 11.539, 8.403], [14.559, 3.767, 9.296], [2.812, 10.047, 12.465], [11.643, 6.427, 5.878], [1.25, 14.421, 10.348], [14.44, 14.178, 2.749], [13.383, 6.21, 14.081], [2.616, 9.149, 2.124]]}}, "structure_as_vasp_had_left_it": {"cubic_cell_side_angstrom": 14.948, "positions_angstrom": {"Sb": [[9.198, 5.901, 2.365], [0.833, 7.456, 13.3], [7.821, 8.678, 13.213], [4.971, 9.924, 7.333], [11.18, 13.56, 14.712], [13.802, 8.366, 6.286], [8.7, 11.288, 1.436], [11.273, 2.516, 7.678], [1.48, 12.346, 8.5], [14.217, 0.321, 7.049], [2.031, 11.125, 4.532], [0.416, 3.3, 0.323], [4.45, 5.537, 7.854], [7.19, 2.633, 3.061], [14.682, 4.779, 5.753], [7.371, 2.038, 9.796], [9.957, 10.774, 10.8], [3.93, 14.789, 10.516], [8.342, 4.683, 6.213], [5.838, 8.524, 1.753], [7.579, 7.769, 9.464], [11.788, 7.108, 11.382], [8.361, 11.044, 4.923], [2.672, 0.362, 0.153], [2.651, 11.05, 0.491], [6.813, 14.679, 13.229], [6.212, 13.529, 7.346], [12.174, 12.457, 4.066], [5.155, 13.555, 2.771], [10.676, 1.137, 11.82], [0.283, 12.825, 13.062], [7.763, 3.713, 13.815], [1.98, 2.392, 8.064], [14.011, 6.884, 1.826], [3.445, 4.435, 13.166], [11.279, 2.902, 0.63]], "Se": [[6.187, 4.325, 4.774], [6.517, 4.349, 1.179], [1.714, 5.652, 11.653], [12.202, 1.116, 9.649], [5.959, 10.976, 0.927], [4.472, 12.61, 9.139], [10.21, 5.246, 0.037], [5.906, 2.119, 12.598], [2.159, 2.124, 13.076], [5.21, 0.507, 0.857], [11.595, 11.571, 1.392], [4.936, 12.082, 5.509], [9.02, 1.604, 14.687], [8.47, 8.281, 0.951], [8.927, 12.131, 13.922], [2.451, 13.172, 2.394], [0.391, 7.07, 4.577], [8.8, 1.736, 7.48], [9.341, 3.249, 11.062], [2.119, 2.189, 1.941], [3.688, 3.706, 9.593], [10.857, 10.409, 5.112], [7.35, 10.187, 10.84], [8.136, 6.533, 11.725], [6.948, 5.036, 8.489]], "Te": [[8.852, 13.872, 4.937], [10.804, 8.693, 9.106], [1.495, 13.922, 5.94], [4.921, 1.241, 6.946], [4.362, 13.209, 12.784], [14.855, 10.687, 14.917], [2.306, 5.619, 0.556], [10.835, 9.235, 13.073], [2.065, 9.593, 7.038], [13.738, 4.197, 2.594], [5.556, 7.901, 5.399], [14.295, 8.406, 10.901], [13.756, 0.494, 0.563], [11.504, 7.712, 2.876], [12.311, 13.172, 7.079], [12.837, 1.228, 4.749], [0.443, 6.222, 8.146], [12.516, 12.921, 12.23], [7.988, 10.922, 7.684], [10.917, 5.253, 8.408], [1.459, 10.907, 11.261], [8.359, 7.582, 5.601], [5.142, 7.408, 14.145], [14.161, 10.355, 3.969], [9.981, 3.36, 3.698], [8.356, 14.154, 2.229], [12.572, 2.906, 12.972], [2.284, 3.646, 5.515], [4.639, 7.765, 9.697], [7.953, 14.298, 10.524], [4.537, 1.053, 4.209], [13.658, 11.332, 8.645], [14.501, 3.766, 9.087], [3.448, 9.406, 12.836], [11.582, 6.466, 5.736], [1.101, 14.751, 10.299], [14.602, 14.647, 3.087], [13.324, 6.21, 14.034], [2.703, 9.004, 2.448]]}}, "electronic_dielectric_constant": null, "notes_on_the_results": {"why_null": "Values of youngs_modulus_gpa, bulk_modulus_gpa and shear_modulus_gpa that aren't known to be sound are left out."}, "run_times": ["melt and quench on a learned NEP in LAMMPS, and an anneal on PET-MAD-S 1.6, 6 runs (100 atoms): 1,022 to 1,081 s each on 4 vCPUs (AMD EPYC).", "r²SCAN+rVV10 relaxation in our DFT code, 5 runs (100 atoms): 141 to 773 s each on 8 vCPUs (Intel Xeon).", "r²SCAN optical spectrum and HSE06 levels in our DFT code, 5 runs (100 atoms): 140 to 293 s each on 16 vCPUs (AMD EPYC, Intel Xeon)."]}